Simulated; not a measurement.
{"formula": "Al4SnSe7", "space_group": "Pc", "property": "point defect", "of": {"defect": "interstitial H"}, "method": {"name": "r²SCAN+rVV10 supercell at one k-point, searched from several starting structures in PBEsol, corrected for its size, and set against HSE06's band edges", "program": "VASP 6.6.1, with our DFT code for the band edges and the permittivity, and pydefect 0.10.1 for the correction", "known_error": "Hydrogen's levels were 0.07 eV from measured ones on average in eight semiconductors, though in wide gaps it came out deep where a shallow state is also seen; formation energies were 0.5 eV off for Schottky and Frenkel pairs, nearly all in halides, and a like calculation of neutral oxygen vacancies was 0.8 eV off."}, "notes": ["Charges from +1 to −1 were calculated, in a supercell of 48 atoms whose images lie 10.1 Å apart. There, at one mean-value k-point, away from Γ, VASP relaxed eleven defect structures with PBEsol, and then, with r²SCAN+rVV10, the best at each charge that the defect held. A relaxation stops, often at its first step in the second functional, once it is predicted to gain under 4 meV more in the first or 8 meV in the second, and that gain is counted. One that runs out of steps may have up to 50 meV left. The size correction (after Kumagai and Oba) uses a static permittivity of 7.3 to 19.4 by axis.", "H₂ is taken as no richer than at 1000 K and 1 bar, and all else is at 0 K.", "Only its likeliest places were calculated, so a lower one may have been missed. Only the nearest neighbours are listed, so longer bonds may be left out. HSE06 often makes so wide a gap too narrow, by a few tenths of an eV or, in the widest, by over 2 eV, so levels may lie further from one edge or both than is given, and one just inside the true gap may be missed. The edges' error also passes into the formation energies of charged states, and of those with a shallow or localised carrier.", "The remaining notes are on the crystal's structure and ground state.", "The gap in r²SCAN+rVV10 is typically 20 to 30% too narrow, by our tests."], "structure": {"cell": {"a": 7.597, "b": 6.685, "c": 13.022, "beta": 106.45}, "sites": [["Al", "2a", 0, 0.0598, 0], ["Al", "2a", 0.2489, 0.4235, 0.5067], ["Al", "2a", 0.3708, 0.2467, 0.2404], ["Al", "2a", 0.5041, 0.0722, 0.0025], ["Sn", "2a", 0.8457, 0.3657, 0.1917], ["Se", "2a", 0.0914, 0.0582, 0.1922], ["Se", "2a", 0.2144, 0.2437, 0.9266], ["Se", "2a", 0.3669, 0.4165, 0.693], ["Se", "2a", 0.4807, 0.2654, 0.4364], ["Se", "2a", 0.6058, 0.053, 0.1946], ["Se", "2a", 0.7304, 0.2618, 0.9534], ["Se", "2a", 0.958, 0.2732, 0.4354]], "relaxed_in": "r²SCAN+rVV10", "starting_structure": "a guess, made by putting other elements into another crystal's structure, and relaxing or resizing it with learned potentials"}, "values": {"host_band_gap_eV": 3.21, "stable_charges": [1, -1], "transition_levels": [{"charges": "+1/-1", "above_valence_band_eV": 1.62, "below_conduction_band_eV": 1.59}], "formation_energy_with_fermi_level_at_valence_band_top_eV": {"+1": 0.1, "-1": 3.34}, "formation_energy_with_fermi_level_in_mid_gap_eV": 1.71, "growth_for_these_energies": {"favours_the_defect": "most", "chemical_potentials_from_elements_at_0_K_eV": {"H": -0.71}, "in_equilibrium_with": ["H₂ gas at 1000 K and 1 bar"]}}, "ground_state": {"method": "r²SCAN+rVV10", "program": "our DFT code", "energy_above_hull_meV_per_atom": 0, "magnetic_order": "none"}, "notes_on_the_results": {"notes": ["Aligned by the mean electrostatic potential, HSE06's valence-band top lies 0.26 eV below r²SCAN+rVV10's, and its conduction-band bottom 0.16 eV above r²SCAN+rVV10's, whose gap is 2.79 eV with the supercell's settings. These values leave out spin–orbit coupling, which narrows the ground state's gap by 0.07 eV. Unless it is said below, a deep level stays put while those edges move, so its depth changes by that edge's shift.", "The level (+1/−1) takes more than one electron at once (negative U), and there the charge 0 lies 0.28 eV higher with its hole self-trapped (and its self-interaction taken out).", "At a charge of +1, it has 1 Se at 1.49 Å. At a charge of −1, it has 2 Al at 1.83 to 2.11 Å and 1 Sn at 2.06 Å, and one Sn atom has moved 0.8 Å towards it.", "The following capture's numbers are only for information, and aren't settled, since one of its two states is never stable. At a charge of 0 the defect can capture an electron from the conduction-band bottom, which frees 1.87 eV. The atoms then rearrange, by 10.4 amu^½ Å in mass-weighted distance, and give 1.30 eV to phonons, so the emission peaks at 0.57 eV. Of that relaxation, 0.19 eV is the correction for the cell's size, mostly for the ions' polarisation beyond it. The motion and its forces are only those within the cell. An atom moves by 1.5 Å or more, so that distance is too long if a like site lies nearer. By the forces that set off that motion, the phonons' mean energy is 39 meV, and so the Huang–Rhys factor is 34. That makes the band 0.53 eV wide at half its height in the cold, and 0.66 eV at 300 K. The two states' parabolas cross 0.06 eV up, which is the classical barrier to capture without light. Any error in HSE06's gap passes into these energies. This capture is at the level (0/−1), 1.34 eV above the valence-band top and 1.87 eV below the conduction-band bottom. That isn't among the levels above, since the state at a charge of 0 misses being stable by 0.28 eV where it comes nearest. In that state the hole traps itself. 34% of its orbital is on one Sn, with 39% in all on two Se and 16% on one H nearby. The Sn's bond to H, of 2.06 Å, shortens by 0.20 Å, and its 3 bonds to Se, of 2.81 to 3.07 Å, change by between −0.08 and +0.12 Å. At one H, the angle between its two bonds closes from 145° to 133°. Of the atoms that hold it, one H and one Se close from 2.95 to 2.32 Å.", "With the Fermi level at the valence-band top, the formation energy is 2.00 eV at a charge of 0. By these runs that charge is never stable."]}, "run_times": {"this_property": ["Our DFT code, r²SCAN single point (24 atoms, 18 k-points): 26 s on 4 vCPUs (AMD EPYC).", "Our DFT code, r²SCAN single point (24 atoms, 72 k-points): 26 s on 16 vCPUs (AMD EPYC).", "Our DFT code, r²SCAN single point with band energies, 5 runs (24 atoms): from 15 s (18 k-points, bands at 8 k-points) to 51 s (18 k-points, bands at 69 k-points) on 16 vCPUs (AMD EPYC), summing to 2.4 min.", "Our DFT code, HSE06 single point with band energies (24 atoms, 18 k-points, bands at 5 k-points): 4.8 min on 32 vCPUs (AMD EPYC).", "Our DFT code, r²SCAN DFPT Γ-point phonons, permittivity and Born charges with their ground state (24 atoms, 18 k-points, further k-points of its own for the field's response): 2.7 min on 16 vCPUs (AMD EPYC).", "Our DFT code, r²SCAN DFPT Γ-point phonons with their ground state (24 atoms, 60 k-points): 3.5 min on 16 vCPUs (AMD EPYC).", "pydefect, finite-size charge corrections, 18 runs: 2 to 4 s each on 4 vCPUs, summing to 43 s.", "Its runs, timed or not, include those on the perfect crystal, and any on an element, but not those behind its hull of competing phases."]}}